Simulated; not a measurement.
{"formula": "Na2Mg(CO3)2", "space_group": "R-3", "property": "the elastic constants, and the bulk, shear and Young's moduli", "method": {"name": "small strains, starting from the crystal as relaxed in PBEsol", "program": "our DFT code", "run_in": "PBEsol", "as_run": ["Our DFT code strained the relaxed crystal, in PBEsol."], "by_quantity": ["bulk modulus: PBEsol, Hill's mean"], "in_general": "The cell is strained slightly along each independent direction, its atoms are relaxed, and the elastic constants are read from the stresses, in the ground state's own method and magnetic order. The moduli are Hill's means for a dense polycrystal at 0 K. They say how a perfect crystal gives at first, and nothing of when it yields or breaks. Our DFT code, VASP or ABINIT gives the forces and stresses, and our own scripts fit the constants to them. Outside our DFT code they also relax the atoms, and they correct VASP's stress for its cutoff."}, "notes": ["Our DFT code strained the relaxed crystal, in PBEsol."], "caution": "Some of these results are doubtful; see the notes after them.", "values": {"bulk_modulus_in_GPa": 69, "shear_modulus_in_GPa": 37, "Young's_modulus_in_GPa": 95}, "structure": {"cell": {"a": 4.946, "c": 16.3}, "sites": [["Na", "6c", 0, 0, 0.1998], ["Mg", "3a", 0, 0, 0], ["C", "6c", 0, 0, 0.4095], ["O", "18f", 0.0431, 0.4513, 0.2559]], "relaxed_in": "PBEsol", "starting_structure": "a measured one from the Crystallography Open Database"}, "notes_on_the_results": {"notes": ["Elastic constants in GPa (atoms relaxed under strains of about 1%, x along a and y in the plane of a and b): C₁₁ = 174, C₁₂ = 46.8, C₁₃ = 29.4, C₃₃ = 95.6, C₄₄ = 21.8, C₁₄ = −12.7, C₁₅ = 4.6.", "A polycrystal, by Hill's mean: bulk modulus 69.3 GPa, shear modulus 37.2 GPa, Young's modulus 94.6 GPa, Poisson's ratio 0.27. The crystal is so anisotropic that the mean is only a rough guide, since Reuss's and Voigt's bounds put the shear modulus between 30.4 and 44.0 GPa."]}, "run_times": {"this_calculation": ["Our DFT code, PBEsol relaxation in a fixed cell for the elastic constants, 4 runs (11 atoms, 196 k-points): from 7 s (4 steps) to 9 s (6 steps) on 16 vCPUs (AMD EPYC), summing to 31 s.", "Our DFT code, PBEsol relaxation in a fixed cell for the elastic constants (11 atoms, 196 k-points, 1 step): 5 s on 4 vCPUs (AMD EPYC).", "Together these used 8.6 vCPU-minutes."]}}